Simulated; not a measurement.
{"formula": "C20H44Li2N4", "space_group": "P-1", "property": "effective masses", "method": {"name": "r²SCAN+rVV10 without spin–orbit coupling or phonons, as the bare bands' conductivity masses, averaged over each edge's carriers at 300 K", "program": "The DFT code and BoltzTraP2 26.3.1", "known_error": "We have no test on bands as narrow as its holes', whose masses depend strongly on the functional, and whose real carriers often hop as small polarons, while in our tests the electrons' masses of 12 semiconductors were 8% off HSE06's."}, "notes": ["A carrier's mass is the harmonic mean over directions.", "The distance to the next band is the least at one k-point, among the states within 0.1 eV of the edge.", "A density-of-states mass gives the effective density of states at 300 K, and can lie under the conductivity mass where a band isn't parabolic.", "Coordinates of k are in the reciprocal axes of the conventional cell.", "The remaining notes are on the crystal's structure and ground state.", "The gap in r²SCAN+rVV10 is typically 20 to 30% too narrow, by our tests."], "caution": "Some of these results are doubtful; see the notes after them.", "values": {"electron_mass_mₑ": 2.8, "electron_masses_by_direction_mₑ": {"at 18° from [1−11]": 1.4, "at 17° from the normal to the ab plane": 4.6, "at 23° from a": 9.2}, "electron_density_of_states_mass_mₑ": 5.6, "effective_density_of_conduction_states_at_300_K_per_cm3": 3.4e+20, "conduction_bottom_at": "near k = (0.33, −0.08, 0.2)", "distance_to_the_next_conduction_band_eV": 0.21, "hole_mass_mₑ": 7.4, "hole_masses_by_direction_mₑ": {"at 9° from c": 3.7, "at 15° from a": 12, "at 9° from the normal to the ac plane": 18}, "hole_density_of_states_mass_mₑ": 5.7, "effective_density_of_valence_states_at_300_K_per_cm3": 3.4e+20, "valence_top_at": "zone-boundary point k = (0, 0.5, 0)", "distance_to_the_next_valence_band_eV": 0.1}, "structure": {"cell": {"a": 7.674, "b": 8.805, "c": 9.04, "alpha": 108.26, "beta": 111.68, "gamma": 91.66}, "sites": [["Li", "2i", 0.0519, 0.3752, 0.0087], ["C", "2i", 0.0004, 0.4388, 0.6948], ["C", "2i", 0.043, 0.2803, 0.5921], ["C", "2i", 0.0923, 0.0109, 0.9886], ["C", "2i", 0.1399, 0.8369, 0.5296], ["C", "2i", 0.1853, 0.5558, 0.8068], ["C", "2i", 0.2572, 0.2382, 0.2498], ["C", "2i", 0.2627, 0.8544, 0.4348], ["C", "2i", 0.2862, 0.6871, 0.3296], ["C", "2i", 0.3513, 0.191, 0.0186], ["C", "2i", 0.4223, 0.709, 0.2486], ["N", "2i", 0.1058, 0.5856, 0.2078], ["N", "2i", 0.1878, 0.1803, 0.0639], ["H", "2i", 0.0647, 0.9706, 0.8536], ["H", "2i", 0.0854, 0.5089, 0.4011], ["H", "2i", 0.1257, 0.3059, 0.5241], ["H", "2i", 0.1324, 0.2267, 0.6822], ["H", "2i", 0.1105, 0.9549, 0.5938], ["H", "2i", 0.1389, 0.2401, 0.2889], ["H", "2i", 0.1625, 0.6755, 0.8745], ["H", "2i", 0.1884, 0.9346, 0.0448], ["H", "2i", 0.1958, 0.9189, 0.3473], ["H", "2i", 0.2186, 0.7887, 0.6291], ["H", "2i", 0.2614, 0.5736, 0.7309], ["H", "2i", 0.2784, 0.5091, 0.9014], ["H", "2i", 0.3062, 0.1407, 0.8811], ["H", "2i", 0.3332, 0.362, 0.3018], ["H", "2i", 0.3532, 0.1608, 0.3032], ["H", "2i", 0.359, 0.6293, 0.425], ["H", "2i", 0.3651, 0.7728, 0.1592], ["H", "2i", 0.4018, 0.9268, 0.5244], ["H", "2i", 0.4165, 0.3176, 0.0637], ["H", "2i", 0.4494, 0.5925, 0.1792], ["H", "2i", 0.4605, 0.1249, 0.077], ["H", "2i", 0.4412, 0.2201, 0.6548]], "relaxed_in": "r²SCAN+rVV10", "starting_structure": "a measured one from the Crystallography Open Database"}, "ground_state": {"method": "r²SCAN+rVV10", "program": "dft", "energy_above_hull_meV_per_atom": 102, "magnetic_order": "none"}, "notes_on_the_results": {"notes": ["HSE06 puts the conduction bottom at zone-boundary point k = (0.5, 0, 0), so the electrons' masses may differ from these.", "The remaining notes are on the crystal's structure and ground state.", "Its volume ends 6% smaller than in the measured structure from which it began. The calculation leaves out thermal and zero-point expansion."]}, "run_times": {"this_property": ["r²SCAN+rVV10 single point with band energies, 6 runs (70 atoms, 3×3×3 k-mesh): from 9 s (bands at 1 k-point) to 55 s (bands at 320 k-points) on 16 vCPUs (AMD EPYC), summing to 3.7 min.", "BoltzTraP2, band interpolation and Boltzmann transport (70 atoms, 5 bands, 575 irreducible k-points): 6 s on 4 vCPUs (AMD EPYC).", "Together these used 59 vCPU-minutes."]}}